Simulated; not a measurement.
{"formula": "BaSi6ON8", "space_group": "Imm2", "property": "point defect", "of": {"defect": "K on Ba's site"}, "method": {"name": "HSE06 supercell at one k-point, with the atoms held where r²SCAN left them after a search in PBEsol, and corrected for its size", "program": "VASP 6.6.1, with our DFT code for the band gap and the permittivities, and pydefect 0.10.1 for the correction", "known_error": "Only two deep acceptors' levels were checked, which were 0.06 and 0.13 eV deeper than measured; it binds localised holes less deeply than our study in r²SCAN, by up to 2 eV in the widest gaps."}, "notes": ["Charges from +1 to −1 were calculated, in a supercell of 64 atoms whose images lie 9.5 Å apart. There, at one mean-value k-point, away from Γ, VASP relaxed six defect structures with PBEsol, and then, with r²SCAN, the best at each charge that the defect held. A relaxation stops, often at its first step in the second functional, once it is predicted to gain under 4 meV more in the first or 8 meV in the second, and that gain is counted. One that runs out of steps may have up to 50 meV left. The size correction (after Kumagai and Oba) uses a static permittivity of 11.3 to 11.9 by axis.", "Only the nearest neighbours are listed, so longer bonds may be left out.", "The remaining notes are on the crystal's structure and ground state.", "The gap in r²SCAN is typically 20 to 30% too narrow, by our tests."], "caution": "Some of these results are doubtful; see the notes after them.", "structure": {"cell": {"a": 8.12, "b": 9.717, "c": 4.841}, "sites": [["Ba", "2a", 0, 0, 0], ["Si", "4d", 0, 0.339, 0.4615], ["Si", "8e", 0.1959, 0.3406, 0.9653], ["O", "2b", 0, 0.5, 0.379], ["N", "4c", 0.2282, 0, 0.4356], ["N", "4d", 0, 0.3121, 0.8111], ["N", "8e", 0.1747, 0.2776, 0.3037]], "relaxed_in": "r²SCAN", "starting_structure": "a calculated one from the Materials Project"}, "values": {"host_band_gap_eV": 5.62, "stable_charges": [0, -1], "further_charges_may_be_stable": true, "transition_levels": [{"charges": "0/-1", "above_valence_band_eV": 0.7, "below_conduction_band_eV": 4.93}]}, "ground_state": {"method": "r²SCAN", "program": "our DFT code", "energy_above_hull_meV_per_atom": 0, "magnetic_order": "none"}, "notes_on_the_results": {"notes": ["VASP then ran HSE06 on two of the defect's structures and on the perfect cell, with the atoms held. Those are the states that were stable in r²SCAN or might become so, and the hybrid hasn't tested any other charge. The valence-band top is the perfect cell's highest level, moved by r²SCAN's step from its k-point to the true top, and the gap of 5.6 eV is HSE06's by our DFT code.", "As the Fermi level rises through the gap, the defect's charge goes from 0 to −1. (0/−1) lies 0.70 eV above the valence-band top and 4.93 eV below the conduction-band bottom. No positive state was found to be stable in the gap (but no starting structure put a second hole into the first one's distortion).", "Counting from the valence-band top, the study from r²SCAN's energies, in the same gap, has (0/−1) at 1.08 eV. That study's energy at a charge of 0 isn't plain r²SCAN's, whose self-interaction tends to spread a carrier. The trapped hole's energy is taken from its orbital, as calculated in the same structure without that carrier.", "At a charge of −1, it has 14 N at 2.92 to 3.54 Å, where Ba had 14 N at 2.81 to 3.54 Å. At a charge of 0, with one unpaired electron and 71% of the atoms' spin on one N, it has 12 N at 2.92 to 3.50 Å, where Ba had 12 N at 2.81 to 3.54 Å.", "With self-interaction taken out, the study in r²SCAN traps a hole 1.08 eV from the valence-band top, at a charge of 0. Methods can differ by half an eV or more on such a carrier, even on one structure.", "HSE06 often makes so wide a gap too narrow, by a few tenths of an eV or, in the widest, by over 2 eV, so levels may lie further from one edge or both than is given, and one just inside the true gap may be missed."]}, "run_times": {"this_property": ["Our DFT code, r²SCAN single point (16 atoms, 45 k-points): 7 s on 4 vCPUs (AMD EPYC).", "Our DFT code, HSE06 single point with band energies (16 atoms, 32 k-points, bands at 3 k-points): 35 s on 16 vCPUs (AMD EPYC).", "Our DFT code, r²SCAN single point with band energies (16 atoms, 108 k-points, bands at 4 k-points): 18 s on 4 vCPUs (AMD EPYC).", "Our DFT code, r²SCAN DFPT Γ-point phonons, permittivity and Born charges with their ground state (16 atoms, 45 k-points, further k-points of its own for the field's response): 31 s on 16 vCPUs (AMD EPYC).", "pydefect, finite-size charge corrections, 16 runs: 1 to 3 s each on 4 vCPUs, summing to 32 s.", "Its runs, timed or not, include those on the perfect crystal, and the semilocal search for the defect's structures."]}}